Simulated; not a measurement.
{"formula": "LaOCl", "space_group": "P4/nmm", "property": "the gap and the moments in a hybrid functional", "method": {"name": "a hybrid functional, starting from the crystal as relaxed in r²SCAN", "program": "dft", "settings": {"hybrid": "B3LYP"}, "run_in": "B3LYP", "as_run": ["The DFT code calculated the crystal as relaxed in r²SCAN, with no atom moved, in B3LYP, which has 20% exact exchange at every range, with parameters fitted to molecules."], "in_general": "Bands and any moments are made self-consistent in the hybrid from the ground state's magnetic order, with atoms held and without spin–orbit coupling. The less a crystal screens, the more exact exchange it needs. In our tests against 125 nonmagnetic solids' measured gaps, HSE06 was mostly nearer where PBE0 gave under 5 eV, which averaged 0.5 too wide. PBE0 was nearer above. Beyond 6.5 eV both fell short. The DFT code gives the levels and the moments, and our own scripts find the band edges among them."}, "notes": ["The DFT code calculated the crystal as relaxed in r²SCAN, with no atom moved, in B3LYP, which has 20% exact exchange at every range, with parameters fitted to molecules."], "structure": {"origin_choice": 2, "cell": {"a": 4.119, "c": 6.947}, "sites": [["La", "2c", 0.25, 0.25, 0.1744], ["O", "2a", 0.75, 0.25, 0], ["Cl", "2c", 0.25, 0.25, 0.6317]], "relaxed_in": "r²SCAN", "starting_structure": "a measured one from the Crystallography Open Database"}, "values": {"band_gap_by_B3LYP_in_eV": 6.09}, "notes_on_the_results": {"notes": ["Band gap (B3LYP): 6.09 eV, direct, at Γ. r²SCAN's own gap is 4.56 eV, and direct."]}, "run_times": {"this_calculation": ["B3LYP single point with band energies (6 atoms, 75 k-points, bands at 7 k-points): 14 s on 16 vCPUs (Intel Xeon)."]}}